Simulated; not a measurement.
{"formula": "CsTlRuO4", "space_group": "I-4", "property": "Bader charges", "method": {"name": "r²SCAN+rVV10, with Bader's analysis of the density", "program": "our DFT code", "known_error": "In our tests on over 100 crystals, our DFT code's and VASP's mean charges of an element differed by 0.01 e in the median, and by about 0.3 e at most, in perchlorates, where our DFT code's match a calculation with all the electrons."}, "notes": ["A Bader charge is not an oxidation state: in a salt it's usually smaller, and in an alloy it also counts how the atoms share the space.", "Our own script averages the atoms' charges, and gives any maximum of the density on a bond between two like atoms of a non-metal or metalloid to those atoms.", "The values leave out spin–orbit coupling.", "The remaining notes are on the crystal's structure and ground state.", "Without a U, the gap in r²SCAN+rVV10 of a compound with moments on an open d shell can be several times too narrow.", "With spin–orbit coupling a gap in r²SCAN+rVV10 is usually too narrow, so it needn't be nearer the real one than the gap without.", "The magnetic orders were compared without spin–orbit coupling, which is strong on Ru, and can change which is lowest.", "r²SCAN+rVV10 can choose the wrong magnetic order, or give one to a crystal that really has none."], "structure": {"cell": {"a": 6.739, "c": 8.527}, "sites": [["Cs", "2a", 0, 0, 0], ["Tl", "2b", 0, 0, 0.5], ["Ru", "2c", 0, 0.5, 0.25], ["O", "8g", 0.1299, 0.3241, 0.3655]], "relaxed_in": "r²SCAN+rVV10", "starting_structure": "a calculated one from the Alexandria database"}, "values": {"mean_charges_e": {"Cs": 0.89, "Tl": 0.82, "Ru": 2.06, "O": -0.94}, "mean_basin_volumes_Å3": {"Cs": 39.3, "Tl": 34.4, "Ru": 13.4, "O": 19.6}}, "ground_state": {"method": "r²SCAN+rVV10", "program": "our DFT code", "energy_above_hull_meV_per_atom": 177, "magnetic_order": "antiferromagnetic"}, "notes_on_the_results": {"notes": ["The basins leave out 15% of the cell, where the density is under 0.001 electrons per bohr³."]}, "run_times": {"this_property": ["Our DFT code, r²SCAN+rVV10 single point with Bader charges (14 atoms, 96 k-points, spin-polarised): 20 s on 16 vCPUs (Intel Xeon)."]}}